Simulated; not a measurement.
{"formula": "YAlO3", "space_group": "R-3c", "property": "Seebeck coefficient against doping and temperature", "of": {"carriers": "electrons"}, "method": {"name": "Boltzmann equation at a constant relaxation time, on r²SCAN's bands with spin–orbit coupling", "program": "The DFT code and BoltzTraP2 26.3.1", "known_error": "In our only tests with gaps over 1 eV in r²SCAN, on three oxides and TiCoSb, whose gaps reach 2.2 eV, it fell short of all 14 measured coefficients, typically by a third."}, "notes": ["BoltzTraP2 interpolated the bands from 192 k-points that symmetry leaves distinct, and misses further points near the edges by about 2 meV.", "Each mass is that of one parabolic band with as many electrons and the same conductivity or Seebeck coefficient.", "The values without an axis are for grains of all orientations side by side.", "While one sign of carrier conducts, the coefficient depends on how the relaxation time changes with energy, and not on its length. The second set of values has scattering in proportion to the density of states, which in doped crystals missed measurements by more, nearly always falling short, and sometimes had the wrong sign.", "Doping only moves the Fermi level in the static crystal's bands, which is crude at 10²¹ per cm³. Phonon drag and polarons are left out, and whether the crystal can be so doped or so heated isn't calculated.", "The remaining notes are on the crystal's structure and ground state.", "The gap in r²SCAN is typically 20 to 30% too narrow, by our tests."], "caution": "Some of these results are doubtful; see the notes after them.", "values": {"net_doping_per_cm3": [1e+18, 1e+19, 1e+20, 1e+21], "seebeck_coefficient_microvolt_per_K": {"300 K": [-626, -427, -231, -72], "600 K": [-702, -504, -307, -128], "900 K": [-751, -553, -356, -169]}, "seebeck_coefficient_with_scattering_by_density_of_states_microvolt_per_K": {"300 K": [-604, -406, -213, -56], "600 K": [-678, -480, -283, -104], "900 K": [-721, -523, -326, -138]}, "seebeck_coefficient_by_axis_microvolt_per_K": {"a": {"300 K": [-624, -426, -229, -71], "600 K": [-701, -502, -306, -127], "900 K": [-750, -552, -355, -168]}, "c": {"300 K": [-628, -430, -234, -73], "600 K": [-706, -507, -310, -129], "900 K": [-753, -555, -358, -169]}}, "conductivity_over_relaxation_time_1e18_per_ohm_m_s": {"300 K": [0.022, 0.22, 2.2, 20], "600 K": [0.021, 0.21, 2.0, 20], "900 K": [0.02, 0.2, 2.0, 20]}, "conductivity_over_relaxation_time_by_axis_1e18_per_ohm_m_s": {"a": {"300 K": [0.022, 0.22, 2.1, 19], "600 K": [0.02, 0.2, 2.0, 19], "900 K": [0.02, 0.2, 1.9, 19]}, "c": {"300 K": [0.023, 0.23, 2.2, 21], "600 K": [0.022, 0.22, 2.2, 21], "900 K": [0.022, 0.22, 2.1, 21]}}, "fermi_level_above_the_conduction_band_bottom_eV": {"300 K": [-0.13, -0.07, 0.0, 0.12], "600 K": [-0.31, -0.19, -0.06, 0.11], "900 K": [-0.5, -0.32, -0.14, 0.09]}, "conductivity_mass_in_electron_masses": {"300 K": [1.3, 1.3, 1.3, 1.4], "600 K": [1.4, 1.4, 1.4, 1.4], "900 K": [1.4, 1.4, 1.4, 1.4]}, "seebeck_mass_in_electron_masses": {"300 K": [2.8, 2.8, 2.7, 2.5], "600 K": [2.5, 2.5, 2.5, 2.4], "900 K": [2.5, 2.5, 2.5, 2.4]}, "highest_power_factor_over_relaxation_time_1e10_W_per_m_K2_s": {"300 K": 13, "600 K": 32, "900 K": 57}, "doping_at_that_power_factor_per_cm3": {"300 K": 2e+20, "600 K": 9e+20, "900 K": 1e+21}, "seebeck_coefficient_at_that_power_factor_microvolt_per_K": {"300 K": -165, "600 K": -135, "900 K": -169}, "gap_of_these_bands_eV": 5.67}, "structure": {"cell": {"a": 5.261, "c": 12.638}, "sites": [["Y", "6a", 0, 0, 0.25], ["Al", "6b", 0, 0, 0], ["O", "18e", 0.4264, 0, 0.25]], "relaxed_in": "r²SCAN", "starting_structure": "a calculated one from the Open Quantum Materials Database"}, "ground_state": {"method": "r²SCAN", "program": "dft", "energy_above_hull_meV_per_atom": 26, "magnetic_order": "none"}, "notes_on_the_results": {"notes": ["The bands have a gap of 5.67 eV, against a gap of 5.67 eV without spin–orbit coupling.", "Within 0.3 eV of their bottom, the conduction bands have minima at a point near k = (0.13, 0, 0.13) (6 valleys), at Γ (one valley, 0.11 eV higher) and at Γ (one valley, 0.26 eV higher). Here k is in the reciprocal axes of the conventional cell. Valleys with a barrier of under 15 meV between them count as one.", "The highest power factor is sought among the dopings of 10¹⁷ to 10²¹ per cm³ that give the coefficient the carriers' own sign, and leave the Fermi level within 0.5 eV of the gap. At 900 K it is still rising at one of those limits.", "The remaining notes are on the crystal's structure and ground state.", "The crystal lies 26 meV per atom above another structure of this formula, one from the Materials Project in space group Pnma."]}, "run_times": {"this_property": ["r²SCAN+SOC single point with band energies, 3 runs (10 atoms, 108 k-points): from 7 s (bands at 44 k-points) to 13 s (bands at 130 k-points) on 16 vCPUs (AMD EPYC), summing to 28 s.", "BoltzTraP2, band interpolation and Boltzmann transport (10 atoms, 14 bands, 192 irreducible k-points): 9 s on 4 vCPUs (Intel Xeon).", "BoltzTraP2, band interpolation and search for valleys (10 atoms, 14 bands, 192 irreducible k-points): 3 s on 4 vCPUs (Intel Xeon).", "Together these used 8.3 vCPU-minutes."]}}